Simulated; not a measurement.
{"formula": "La2Ni4IrSn3", "space_group": "P-4m2", "property": "magnetic ground state among collinear orders", "method": {"name": "r²SCAN", "program": "dft", "known_error": "On metals of V to Ni other than oxides and halides in our tests, it told rightly whether a magnet has a net moment or is an antiferromagnet in 82 of 96, made strong magnets' net moments 14% too large on average, and gave moments to 13 of 22 that have no magnetic order. Its competing phases and elements may have used any of our builds. Put on one zero, their energies agreed within 0.13 meV per atom in nine of ten, but about one magnetic run in fifty ended in another state."}, "notes": ["The moments are spins alone, and a site's is that within a sphere whose radius is about 0.4 of its atom's shortest bond.", "A label such as Ni3 counts that element's sites, in the structure's order.", "The values with spin–orbit coupling rest on a further run, with no atom moved and the spins started along c. All the others leave it out.", "Moments that are too large can reverse the polarisation's sign, as they do in iron.", "In our tests r²SCAN made most magnetic metals' net moments too large, a few by over half. A weak moment can be several times too large, and even a large one may not be real.", "The magnetic orders were compared without spin–orbit coupling, which is strong on Ir, and can change which is lowest."], "caution": "Some of these results are doubtful; see the notes after them.", "values": {"magnetic_order": "ferromagnetic", "kind_of_order_is_decided_in_this_method": false, "net_moment_μB_per_formula_unit": 1.06, "magnetisation_T": 0.063, "site_moments_μB": {"Ni3": 0.35, "Ir": 0.43}, "spin_polarisation_at_fermi_level_percent": -17, "with_spin_orbit": {"sizes_of_spin_moments_μB": {"Ni": {"from": 0.01, "to": 0.31}, "Ir": 0.4}, "net_spin_moment_μB_per_formula_unit": 0.98}, "without_it_on_the_same_k_points": {"sizes_of_spin_moments_μB": {"Ni": {"from": 0.01, "to": 0.38}, "Ir": 0.49}, "net_spin_moment_μB_per_formula_unit": 1.23}, "list_of_orders": [{"order": "parallel spins", "energy_meV_per_magnetic_atom": 0}, {"order": "spins opposed in all of the Ni3–Ni3 pairs at 8.32 Å", "energy_meV_per_magnetic_atom": 1.3}, {"order": "no moments", "energy_meV_per_magnetic_atom": 6.0}]}, "structure": {"cell": {"a": 4.335, "c": 10.357}, "sites": [["La", "2g", 0, 0.5, 0.2555], ["Ni", "1a", 0, 0, 0], ["Ni", "1b", 0.5, 0.5, 0], ["Ni", "2g", 0, 0.5, 0.6264], ["Ir", "1c", 0.5, 0.5, 0.5], ["Sn", "1d", 0, 0, 0.5], ["Sn", "2g", 0, 0.5, 0.8747]], "relaxed_in": "r²SCAN", "starting_structure": "a calculated one from the Alexandria database"}, "ground_state": {"method": "r²SCAN", "program": "dft", "energy_above_hull_meV_per_atom": 102}, "notes_on_the_results": {"notes": ["By their coarse meshes of k-points, the list's energies can be several meV off.", "The polarisation is averaged over about 0.1 eV, and is negative since it favours the minority spin.", "The magnetic order is undecided, since the lowest states are too close to rank with confidence. One of them has opposed spins and no net moment, and the values are for another. DFT often gives a metal weak moments that the real one lacks, so this one's may not be real.", "This is the lowest state found from nine collinear starts. The list's distances and energies, per magnetic atom, are from rougher runs with fewer k-points, on the structure relaxed from parallel spins. With the full k-points, and relaxed only where that promised a gain, the best other state lies 2.0 meV per magnetic atom higher. The atoms that count as magnetic here are half of the Ni and all of the Ir."]}}